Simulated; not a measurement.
{"formula": "Ca4RhP", "space_group": "P4/mmm", "property": "optical response and colour of a metal", "method": {"name": "r²SCAN", "program": "dft", "known_error": "In our tests on 21 metals, its reflectance near 633 nm missed the measured one by 4 percentage points in the median, but by 19 to 28 in copper, TiN and AuAl₂, and in an earlier test by 38 in VN."}, "notes": ["The spectrum is that of independent particles, without local fields or spin–orbit coupling. The free electrons' damping isn't calculated, but taken as 0.1 eV. The transitions between bands are smeared by 0.1 eV, and their lifetimes, which would smooth peaks and dips, are left out.", "A reflectance is a flat surface's at normal incidence, and the colour is that of its mirror reflection in daylight. They and ε are means over polarisations. The film is free-standing and has that mean ε, and the sunlight is AM1.5G. The sphere is far smaller than the wavelength, and a value for a range is a mean over photon energy. The dip is the lowest clear local minimum from 390 to 750 nm, and its place is only rough.", "These are the figures of the magnetic order that is given, and can change much with that order. The plasma energy and colour can be far off if the moments are false.", "The lowest plasmon is taken as the first energy at which ε₁ rises through zero with an ε₂ under 2, or under 5 if that zero is sharp. The strongest peak of energy loss can lie far higher."], "caution": "The crystal's structure or ground state is in some doubt; see the notes after the results.", "structure": {"cell": {"a": 4.848, "c": 6.959}, "sites": [["Ca", "4i", 0, 0.5, 0.2442], ["Rh", "1a", 0, 0, 0], ["P", "1d", 0.5, 0.5, 0.5]], "relaxed_in": "r²SCAN", "starting_structure": "a calculated one from the Open Quantum Materials Database"}, "values": {"unscreened_plasma_energy_of_free_electrons_eV": 3.2, "least_unscreened_plasma_energy_over_polarisations_eV": 2.37, "polarisation_of_plasmon_and_onset": "across c", "lowest_plasmon_eV": 1.25, "interband_onset_eV": null, "width_of_clear_window_above_plasmon_eV": 0.0, "reflectance_percent": {"450 nm": 28, "550 nm": 37, "633 nm": 38, "650 nm": 37}, "permittivity_at_633_nm": {"ε1": 6.9, "ε2": 10}, "dip_in_reflectance": {"wavelength_nm": 460, "reflectance_percent": 28}, "interband_ε2": {"0.5 eV": 4.6, "0.75 eV": 4.0, "1 eV": 2.8, "1.25 eV": 1.8, "1.5 eV": 2.5, "2 eV": 10, "3 eV": 6.6, "5 eV": 4.5}, "colour_CIELAB": {"L*": 67, "a*": -1, "b*": 11, "C*": 11}, "sunlight_absorbed_by_an_opaque_piece_percent": 63, "daylight_through_a_10_nm_film_percent": 44, "width_of_hyperbolic_range_eV": 0.11, "absorption_of_a_small_sphere_in_water_um2_per_um3": {"400 to 700 nm": 18, "700 to 1350 nm": 10}, "mean_interband_ε2_from_800_to_2500_nm": 2.9}, "ground_state": {"method": "r²SCAN", "program": "dft", "energy_above_hull_meV_per_atom": 81, "magnetic_order": "ferromagnetic", "kind_of_order_is_decided_in_this_method": false}, "notes_on_the_results": {"notes": ["The free electrons' plasma energy is 3.20 eV (3.5 across c and 2.4 along c). The plasmon is given for light polarised across c, where the crystal conducts best. With the transitions between bands, the lowest plasmon lies at 1.25 eV, where that polarisation's ε₁ rises through zero and ε₂, with the free electrons' part, is 2.7. With such a loss a zero counts only if its width is under a fifth of its energy, and this one's width is 0.23 eV, which depends on the assumed damping. By axis, the lowest plasmons are: 1.25 eV across c and 4.85 eV (a zero at 0.81 eV is too damped) along c.", "Up to 8 eV, the mean ε₂ of the transitions between bands has local peaks of 10 at 2.0 eV, 9.4 at 3.5 eV and 6.5 at 5.6 eV. For light polarised across c, the ε₂ of the transitions between bands is already over 1 at 0.3 eV, the lowest energy that is looked at, so no onset is given. It is over 1 at the plasmon, so no clear window, in which it would stay under 1, opens there.", "At 633 nm, depending on the polarisation, it reflects 39% across c and 36% along c, a contrast of 4 points by the unrounded values.", "Between 0.5 and 5 eV, a small sphere of it in water absorbs with its most prominent peak at 1.13 eV, where its cross-section for each volume is 25 μm² per μm³ and ε is −2.9 + 3.3i for the polarisation that absorbs most. By 5 eV that cross-section has risen further, to 50. The sphere's plasmon needs ε₁ near −3.5 and a small ε₂.", "From 0.99 eV to 1.10 eV the crystal is hyperbolic: ε₁ is negative for one polarisation and positive for another, and in both larger in size than ε₂. The loss matters least at 1.03 eV, where ε is −5.6 + 4.2i across c and 3.2 + 2.2i along c. Its lower end is set by the positive ε₁, and just beyond it ε is 2.5 + 2.5i along c. Its upper end is set by the negative ε₁, and just beyond it ε is −3.4 + 3.4i across c.", "The remaining notes are on the crystal's structure and ground state.", "The magnetic order is undecided, since no order with opposed spins was tried. DFT often gives a metal weak moments that the real one lacks, so this one's may not be real."]}, "run_times": {"this_property": ["r²SCAN single point with independent-particle optics (6 atoms, 500 k-points, 104 bands, k·p interpolation between the k-points, spin-polarised): 94 s on 4 vCPUs (AMD EPYC)."]}}